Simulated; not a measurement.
{"formula": "NH4Y(SO4)2·H2O", "space_group": "P2_1/c", "property": "spin–orbit splittings at the band edges", "method": {"name": "r²SCAN with spin–orbit coupling", "program": "dft", "known_error": "In our tests on 11 semiconductors with no atom heavier than tellurium, r²SCAN's split-off energies were typically 5% under the measured ones (in Carrier and Wei, arXiv:cond-mat/0403409), while its gaps are usually too narrow, and its spin splittings have had only one test against measurement (Sakano et al., arXiv:1205.3005)."}, "notes": ["The bands, and so the gap, were made self-consistent with spin–orbit coupling, with no atom moved.", "The crystal has an inversion, which with time reversal keeps every level twofold, so no band's spins are split.", "Coordinates of k are in the reciprocal axes of the conventional cell.", "The remaining notes are on the crystal's structure and ground state.", "The gap in r²SCAN is typically 20 to 30% too narrow, by our tests."], "values": {"r²SCAN_gap_without_the_coupling_eV": 6.4, "r²SCAN_gap_with_the_coupling_eV": 6.4, "valence_top_at": "near k = (0.08, 0, 0.08)", "conduction_bottom_at": "Γ", "valence_spin_splitting_meV": 0, "valence_spin_splitting_coefficient_α_eV_Å": 0, "conduction_spin_splitting_meV": 0, "conduction_spin_splitting_coefficient_α_eV_Å": 0}, "structure": {"cell": {"a": 10.199, "b": 8.357, "c": 10.286, "beta": 119.42}, "sites": [["N", "4e", 0.2076, 0.1684, 0.1769], ["H", "4e", 0.1002, 0.1723, 0.1606], ["H", "4e", 0.232, 0.0578, 0.1519], ["H", "4e", 0.2829, 0.1988, 0.2863], ["H", "4e", 0.2168, 0.2521, 0.1097], ["H", "4e", 0.3117, 0.5238, 0.4689], ["H", "4e", 0.4373, 0.5584, 0.6293], ["Y", "4e", 0.2551, 0.6386, 0.0379], ["S", "4e", 0.0584, 0.6362, 0.1838], ["S", "4e", 0.494, 0.2063, 0.5985], ["O", "4e", 0.074, 0.7423, 0.5863], ["O", "4e", 0.079, 0.7119, 0.3224], ["O", "4e", 0.0948, 0.066, 0.394], ["O", "4e", 0.1744, 0.514, 0.214], ["O", "4e", 0.3335, 0.5851, 0.5578], ["O", "4e", 0.3765, 0.6233, 0.9001], ["O", "4e", 0.4017, 0.0893, 0.6266], ["O", "4e", 0.4033, 0.2093, 0.9577], ["O", "4e", 0.4476, 0.678, 0.2763]], "relaxed_in": "r²SCAN", "starting_structure": "a measured one from the Crystallography Open Database"}, "ground_state": {"method": "r²SCAN", "program": "dft", "energy_above_hull_meV_per_atom": 0, "magnetic_order": "none"}, "notes_on_the_results": {"notes": ["Without the coupling, neither edge is a threefold level that lies clear of the other bands, so no split-off energy is given."]}, "run_times": {"this_property": ["r²SCAN+SOC single point with band energies (76 atoms, 16 k-points, with a search for the band edges over many further k-points): 59 s on 16 vCPUs (AMD EPYC)."]}}